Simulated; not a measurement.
{"formula": "Ca2ScGaTe5", "space_group": "Cmc2_1", "property": "surface energy and band edges", "of": {"face": "(0 1 0)", "termination": "ScTe, with Te at 0.32 Å beneath it as cut"}, "method": {"name": "r²SCAN+rVV10 on a slab, with HSE06 for the band edges that are marked so", "program": "dft", "known_error": "In our tests on ten faces, ionisation energies were on average 0.4 eV off in HSE06 and 0.8 in r²SCAN, and up to 1.1 and 1.7 too low (MgO), and seven faces' affinities 0.3 and 0.4 eV off on average, and up to 0.9 and 1.2; the surface energy is untested."}, "notes": ["The cut breaks 7.1 Ca–Te (3.28 to 3.52 Å) and 3.6 Sc–Te (2.88 Å) bonds per nm², for the two new faces together.", "The slab is bare and stoichiometric. A learned potential (PET-OMat) chose its cut and starting positions, from which r²SCAN+rVV10 relaxed it, with its middle held. A reconstruction may have been missed.", "The remaining notes are on the crystal's structure and ground state.", "Without spin–orbit coupling, a narrow gap in r²SCAN+rVV10 of a compound of Sb, Te, Hg or Tl can be too wide as well as too narrow.", "With spin–orbit coupling a gap in r²SCAN+rVV10 is usually too narrow, so it needn't be nearer the real one than the gap without."], "structure": {"cell": {"a": 4.19, "b": 19.127, "c": 13.39}, "sites": [["Ca", "4a", 0, 0.119, 0], ["Ca", "4a", 0, 0.1279, 0.3561], ["Sc", "4a", 0, 0.2056, 0.6529], ["Ga", "4a", 0, 0.4397, 0.2441], ["Te", "4a", 0, 0.0466, 0.6273], ["Te", "4a", 0, 0.2903, 0.004], ["Te", "4a", 0, 0.3091, 0.3107], ["Te", "4a", 0, 0.3553, 0.6746], ["Te", "4a", 0, 0.4971, 0.9115]], "relaxed_in": "r²SCAN+rVV10", "starting_structure": "a calculated one from the Alexandria database", "slab": {"atoms": 54, "thickness_A": 28.7, "surface_cell": {"a": 4.19, "b": 13.39, "gamma": 90.0}}}, "values": {"surface_energy_J_per_m2": 0.46, "ionisation_energy_eV": 5.26, "electron_affinity_eV": 4.31, "ionisation_energy_hse06_eV": 5.41, "electron_affinity_hse06_eV": 4.12, "gap_at_face_eV": 0.95, "tensile_surface_stress_averaged_over_directions_N_per_m": 0.5, "outer_atoms_move_out_from_slab_middle_A": {"Sc": -0.2, "Te": 0.13}}, "ground_state": {"method": "r²SCAN+rVV10", "program": "dft", "energy_above_hull_meV_per_atom": 53, "magnetic_order": "none"}, "notes_on_the_results": {"notes": ["The values leave out spin–orbit coupling, which takes the crystal's gap from 0.95 to 0.72 eV, and can move both band edges.", "Another cut of this face gives 0.4 J/m²."]}, "run_times": {"this_property": ["The learned potential PET-OMat, first guess at the structure, which DFT may not use (18 atoms): 12 s on 4 vCPUs (AMD EPYC).", "The learned potential PET-OMat, screening and relaxations of candidate slabs, 4 runs (at most 128 atoms): from 38 s (1 face) to 6.0 min (15 faces) on 16 vCPUs (AMD EPYC), summing to 11 min.", "r²SCAN+rVV10 relaxation in a fixed cell, 9 runs (cell with vacuum): from 36 s (36 atoms, 12 k-points, 7 steps) to 8.2 min (90 atoms, 4 k-points, 6 steps) on 16 vCPUs, summing to 25 min.", "r²SCAN+rVV10 single point, 25 runs: from 10 s (18 atoms, 63 k-points) to 4.0 min (36 atoms, 78 k-points, cell with vacuum) on 16 vCPUs, summing to 38 min.", "r²SCAN+rVV10 single point with band energies, 5 runs: from 8 s (18 atoms, 60 k-points, bands at 1 k-point) to 26 min (144 atoms, 6 k-points, bands at 9 k-points, cell with vacuum) on 16 vCPUs, summing to 44 min.", "r²SCAN+rVV10 single point with band energies (18 atoms, 40 k-points, bands at 1 k-point): 79 s on 4 vCPUs (Intel Xeon).", "HSE06 single point (18 atoms, 40 k-points): 83 s on 32 vCPUs (Intel Xeon).", "HSE06 single point, 2 runs (36 atoms, 8 k-points, cell with vacuum): 1.9 to 5.2 min each on 16 vCPUs (Intel Xeon).", "Together these used 34 vCPU-hours.", "These runs were for 8 cuts of its faces together."]}}